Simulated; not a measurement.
{"formula": "Li3VO4·6H2O", "space_group": "R3", "property": "refractive index and optical absorption", "method": {"name": "r²SCAN by independent particles, moved to HSE06's gap, without excitons, local fields, phonons or spin–orbit coupling", "program": "dft", "known_error": "In our tests on 54 crystals with direct gaps over 1.2 eV, it missed the refractive index measured below the gap by 3% on average, while Abbe numbers were about a quarter too high, and absorption near the edge was often only half the measured."}, "notes": ["The onsets share the error of HSE06's gap. In our tests on 35 oxides of early transition metals to which it gave over 4 eV, HSE06's gap was always wider than the measured one, mostly an edge of absorption, by 1.0 eV on average.", "Coordinates of k are in the reciprocal axes of the conventional cell.", "The remaining notes are on the crystal's structure and ground state.", "In a chromate or an alkali metal's vanadate, the gap in r²SCAN can be too wide, as four were by 15 to 23% in our tests."], "values": {"refractive_index_at_long_wavelengths": 1.6, "electronic_permittivity": 2.56, "refractive_index_at_589_nm": 1.62, "refractive_index_at_589_nm_by_polarisation": {"across c": 1.62, "along c": 1.63}, "birefringence_at_long_wavelengths": 0.006, "birefringence_at_589_nm": 0.007, "abbe_number": 36, "onset_of_direct_absorption_at_1_per_μm_eV": 5.81, "onset_above_band_gap_eV": 0.04, "onset_of_direct_absorption_at_10_per_μm_eV": 5.81, "direct_absorption_at_589_nm_per_μm": 0, "efficiency_of_an_ideal_solar_cell_0.5_μm_thick_by_direct_absorption_percent": 0.0}, "structure": {"cell": {"a": 9.581, "c": 8.663}, "sites": [["Li", "9b", 0.0385, 0.8146, 0], ["V", "3a", 0, 0, 0.564], ["O", "3a", 0, 0, 0.3662], ["O", "9b", 0.0102, 0.7609, 0.2242], ["O", "9b", 0.1646, 0.4624, 0.6022], ["O", "9b", 0.1822, 0.0344, 0.6323], ["H", "9b", 0.0017, 0.8491, 0.2767], ["H", "9b", 0.0854, 0.3462, 0.618], ["H", "9b", 0.1191, 0.781, 0.2553], ["H", "9b", 0.1726, 0.4724, 0.4873]], "relaxed_in": "r²SCAN", "starting_structure": "a calculated one from the Materials Project"}, "ground_state": {"method": "r²SCAN", "program": "dft", "energy_above_hull_meV_per_atom": 5, "magnetic_order": "none"}, "notes_on_the_results": {"notes": ["Every transition is moved up by 1.26 eV, which makes the least direct gap 5.81 eV, as in HSE06. The band gap in HSE06 is 5.78 eV, and without phonons nothing is absorbed between the two.", "The transition across r²SCAN's least direct gap, at a point near k = (0, 1, 0.36), is weak: its Kane energy 2|p|²/m is 0.75 eV, as a mean over polarisations (0.83 across c and 0.60 along c). Several states lie at each end, and the Kane energy is summed over those at one end. The first transition at that point whose mean Kane energy is 1 eV or more lies 2.37 eV higher. But absorption is strong just above that gap, so the transition across the least direct gap doesn't describe the edge.", "Up to 13 eV, the mean ε₂, smoothed, has 7 peaks, of which the lowest in energy and the most prominent are 5.6 at 5.9 eV, 2.2 at 7.4 eV, 4.2 at 8.1 eV and 3.4 at 8.7 eV."]}, "run_times": {"this_property": ["HSE06 single point with band energies (26 atoms, 3×3×3 k-mesh, bands at 6 k-points): 19 s on 16 vCPUs (AMD EPYC).", "r²SCAN single point with independent-particle optics, 2 runs (26 atoms, 100 k-points): 23 s (1 k-point for the optics, 46 empty bands) and 2.4 min (65 empty bands) on 4 vCPUs (AMD EPYC).", "Together these used 16 vCPU-minutes."]}}